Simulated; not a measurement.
{"formula": "LaTaGe3", "space_group": "P6_3/mmc", "property": "optical response and colour of a metal", "method": {"name": "r²SCAN", "program": "dft", "known_error": "In our tests on 21 metals, its reflectance near 633 nm missed the measured one by 4 percentage points in the median, but by 19 to 28 in copper, TiN and AuAl₂, and in an earlier test by 38 in VN."}, "notes": ["The spectrum is that of independent particles, without local fields or spin–orbit coupling. The free electrons' damping isn't calculated, but taken as 0.1 eV. The transitions between bands are smeared by 0.1 eV, and their lifetimes, which would smooth peaks and dips, are left out.", "A reflectance is a flat surface's at normal incidence, and the colour is that of its mirror reflection in daylight. They and ε are means over polarisations. The film is free-standing and has that mean ε, and the sunlight is AM1.5G. The sphere is far smaller than the wavelength, and a value for a range is a mean over photon energy.", "r²SCAN misplaces the f levels of La, so the transitions from or to them are unreliable.", "The lowest plasmon is taken as the first energy at which ε₁ rises through zero with an ε₂ under 2, or under 5 if that zero is sharp. The strongest peak of energy loss can lie far higher. Over 8 eV ε₁ often grazes zero, so the plasmon can be many eV wide, and another zero could have counted. Its energy hasn't been tested against measurement."], "structure": {"cell": {"a": 6.38, "c": 5.864}, "sites": [["La", "2c", "1/3", "2/3", 0.25], ["Ta", "2a", 0, 0, 0], ["Ge", "6h", 0.8001, 0.6002, 0.25]], "relaxed_in": "r²SCAN", "starting_structure": "a calculated one from the Alexandria database"}, "values": {"unscreened_plasma_energy_of_free_electrons_eV": 3.43, "least_unscreened_plasma_energy_over_polarisations_eV": 3.27, "polarisation_of_plasmon_and_onset": "along c", "lowest_plasmon_eV": 16.36, "interband_onset_eV": null, "reflectance_percent": {"450 nm": 51, "550 nm": 53, "633 nm": 53, "650 nm": 53}, "permittivity_at_633_nm": {"ε1": 11, "ε2": 25}, "interband_ε2": {"0.5 eV": 26, "0.75 eV": 28, "1 eV": 24, "1.25 eV": 14, "1.5 eV": 18, "2 eV": 25, "3 eV": 24, "5 eV": 12}, "colour_CIELAB": {"L*": 77, "a*": 1, "b*": 1, "C*": 1}, "sunlight_absorbed_by_an_opaque_piece_percent": 48, "daylight_through_a_10_nm_film_percent": 19, "width_of_hyperbolic_range_eV": 0.0, "absorption_of_a_small_sphere_in_water_um2_per_um3": {"400 to 700 nm": 9.5, "700 to 1350 nm": 4.6}, "mean_interband_ε2_from_800_to_2500_nm": 23}, "ground_state": {"method": "r²SCAN", "program": "dft", "energy_above_hull_meV_per_atom": 0, "magnetic_order": "none"}, "notes_on_the_results": {"notes": ["The free electrons' plasma energy is 3.43 eV (3.3 across c and 3.7 along c). The plasmon is given for light polarised along c, where the crystal conducts best. That polarisation's ε₁ first rises through zero at 0.68 eV, but with an ε₂ of 24 that is too damped to count as a plasmon. The lowest zero that is sharp, or has little loss, is the plasmon at 16.36 eV.", "Up to 8 eV, the mean ε₂ of the transitions between bands has a local peak of 25 at 2.0 eV. For light polarised along c, the ε₂ of the transitions between bands is already over 1 at 0.3 eV, the lowest energy that is looked at, so no onset is given. A clear window, in which it stays under 1 just above the plasmon, is looked for only where the plasmon lies under 5 eV.", "Between 0.5 and 5 eV, a small sphere of it in water absorbs with its most prominent peak at 1.12 eV, where its cross-section for each volume is 6.5 μm² per μm³ and ε is 1.9 + 12i for the polarisation that absorbs most. By 5 eV that cross-section has risen further, to 46. The sphere's plasmon needs ε₁ near −3.5 and a small ε₂.", "From 2.81 eV to 3.44 eV, ε₁ is negative for one polarisation and positive for another, and that is the widest of several such stretches. But to count as hyperbolic it has to be larger in size than ε₂ in both, and no such range is 0.05 eV wide. Within that stretch it comes nearest at 3.00 eV, where ε is 5.3 + 24i across c and −5.1 + 24i along c."]}, "run_times": {"this_property": ["r²SCAN single point with independent-particle optics (10 atoms, 392 k-points, 94 empty bands, k·p interpolation between the k-points): 48 min on 4 vCPUs (AMD EPYC)."]}}